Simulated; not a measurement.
{"formula": "CsAuSe3", "space_group": "C2/c", "property": "band gap under pressure", "method": {"name": "r²SCAN+rVV10, from cells of slightly less and more volume with the shape and atoms relaxed, at 0 K", "program": "dft", "known_error": "In our tests of r²SCAN on nine mostly stiff crystals without moments, the gap's dE/d ln V was on average 1.0 eV from the measured one and its dE/dP 7 meV per GPa, though a soft crystal's error per GPa can be many times that."}, "notes": ["The slopes leave out spin–orbit coupling, which can change them.", "The remaining notes are on the crystal's structure and ground state.", "The gap in r²SCAN+rVV10 is typically 20 to 30% too narrow, by our tests."], "structure": {"cell": {"a": 6.519, "b": 13.524, "c": 7.576, "beta": 111.72}, "sites": [["Cs", "4e", 0, 0.1518, 0.25], ["Au", "4e", 0, 0.4259, 0.25], ["Se", "4e", 0, 0.8035, 0.25], ["Se", "8f", 0.2181, 0.4133, 0.0526]], "relaxed_in": "r²SCAN+rVV10", "starting_structure": "a measured one from the Crystallography Open Database"}, "values": {"gap_slope_with_pressure_meV_per_GPa": -114, "gap_slope_with_log_volume_eV": 2.09, "least_direct_gap_slope_with_log_volume_eV": 1.63, "hydrostatic_bulk_modulus_GPa": 18.3}, "ground_state": {"method": "r²SCAN+rVV10", "program": "dft", "energy_above_hull_meV_per_atom": 7, "band_gap_eV": 1.24, "band_gap_with_spin_orbit_eV": 1.21, "magnetic_order": "none"}, "notes_on_the_results": {"notes": ["With 2% less and more volume (steps of 0.02 in ln V), and the shape and atoms relaxed, the pressure changes by +0.39 and −0.34 GPa, which is a bulk modulus of 18.3 GPa. Each 1% of volume changes a by 0.25%, b by 0.34% and c by 0.31%, and the angles too.", "The r²SCAN+rVV10 gap changes by −40 meV when squeezed and by +43 meV when stretched, so dE/d ln V is 2.09 eV and dE/dP is −113.7 meV per GPa.", "The least direct gap changes by −32 meV when squeezed and by +33 meV when stretched, so its dE/d ln V is 1.63 eV and its dE/dP is −88.7 meV per GPa."]}, "run_times": {"this_property": ["r²SCAN+rVV10 relaxation in a fixed cell, 9 runs (10 atoms, 120 k-points): from 11 s (2 steps) to 41 s (5 steps) on 16 vCPUs (AMD EPYC), summing to 3.2 min.", "r²SCAN+rVV10 single point with band energies, 3 runs (10 atoms, 36 k-points, bands at 46 k-points): 9 to 11 s each on 16 vCPUs (AMD EPYC), summing to 29 s.", "Together these used 59 vCPU-minutes."]}}